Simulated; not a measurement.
{"formula": "Nb2RuB2", "space_group": "P4/mnc", "property": "surface energy and work function", "of": {"face": "(1 0 1)", "termination": "B, with Nb at 0.13 Å beneath it as cut"}, "method": {"name": "r²SCAN on a slab", "program": "dft", "known_error": "In our r²SCAN tests, work functions were 0.2 eV too low on average and up to 0.7 (37 faces of 16 crystals), and five elements' mean surface energies within 21% of measurement; compounds' are untested."}, "notes": ["The surface stress is rough: in our test on one face of a metal, it went from 0.8 to 1.9 N/m with the mesh and the thickness.", "The cut breaks 22.6 Nb–B (2.41 to 2.47 Å), 18.8 Nb–Nb (2.96 to 3.41 Å), 15.0 Nb–Ru (2.83 Å) and 7.5 Ru–B (2.39 Å) bonds per nm², for the two new faces together.", "The slab is bare and stoichiometric. A learned potential (PET-OMat) chose its cut and starting positions, from which r²SCAN relaxed it. A reconstruction may have been missed, and no other thickness was tried."], "structure": {"cell": {"a": 5.899, "c": 6.811}, "sites": [["Nb", "8h", 0.1667, 0.313, 0], ["Ru", "4e", 0, 0, 0.2792], ["B", "8g", 0.1122, 0.6122, 0.25]], "relaxed_in": "r²SCAN", "starting_structure": "a calculated one from the Open Quantum Materials Database", "slab": {"atoms": 60, "thickness_A": 13.4, "surface_cell": {"a": 5.9, "b": 9.01, "gamma": 90.0}}}, "values": {"surface_energy_J_per_m2": 2.72, "work_function_eV": 4.41, "tensile_surface_stress_averaged_over_directions_N_per_m": 3.1, "outer_atoms_move_out_from_slab_middle_A": {"B": -0.15}}, "ground_state": {"method": "r²SCAN", "program": "dft", "energy_above_hull_meV_per_atom": 33, "magnetic_order": "none"}, "run_times": {"this_property": ["The learned potential PET-OMat, first guess at the structure, which DFT may not use (20 atoms): 14 s on 4 vCPUs (AMD EPYC).", "The learned potential PET-OMat, screening and relaxations of candidate slabs, 4 runs: from 48 s (at most 112 atoms, 1 face) to 3.2 min (at most 112 atoms, 12 faces) on 16 vCPUs (AMD EPYC), summing to 6.0 min.", "r²SCAN relaxation in a fixed cell, 5 runs (cell with vacuum): from 40 s (40 atoms, 49 k-points, 7 steps) to 58 s (60 atoms, 28 k-points, 7 steps) on 16 vCPUs (AMD EPYC), summing to 4.1 min.", "r²SCAN single point, 8 runs: from 15 s (20 atoms, 10×10×10 k-mesh) to 73 s (60 atoms, 60 k-points, cell with vacuum) on 16 vCPUs (AMD EPYC), summing to 5.0 min.", "Together these used 4.0 vCPU-hours.", "These runs were for 5 cuts of its faces together."]}}